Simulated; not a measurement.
{"formula": "HfTiRh2Bi2", "space_group": "Pm", "property": "elastic stiffness", "method": {"name": "r²SCAN, from the stresses under strains of about 1% with the atoms relaxed, at 0 K", "program": "dft", "known_error": "In our tests of r²SCAN on semiconductors and insulators without moments, the bulk modulus was typically 6% from the measured one (167 crystals), and the shear modulus 4%, mostly too high (57)."}, "notes": ["The constants are the independent ones, in Voigt's notation, with x along a and y in the plane of a and b.", "The first three moduli are a polycrystal's, as Hill's means of Reuss's and Voigt's bounds, and they give the sound speeds and the Debye temperature. The hydrostatic bulk modulus is a single crystal's, in the limit of zero pressure. The minimum conductivity is Cahill's estimate of what vibrations alone would carry in the same solid fully disordered, at high temperature, and isn't the crystal's.", "An elastically stable crystal can still have unstable vibrations.", "The values leave out spin–orbit coupling."], "caution": "The crystal's structure or ground state is in some doubt; see the notes after the results.", "structure": {"cell": {"a": 8.918, "b": 4.463, "c": 13.377, "beta": 109.47}, "sites": [["Hf", "1a", 0, 0, 0], ["Hf", "1a", 0.2506, 0, 0.499], ["Hf", "1a", 0.5012, 0, 0.0003], ["Hf", "1b", 0.1246, 0.5, 0.7489], ["Ti", "1a", 0.7486, 0, 0.4974], ["Ti", "1b", 0.3764, 0.5, 0.2503], ["Ti", "1b", 0.6246, 0.5, 0.7473], ["Ti", "1b", 0.8748, 0.5, 0.2498], ["Rh", "1a", 0.1866, 0, 0.8745], ["Rh", "1a", 0.4396, 0, 0.3728], ["Rh", "1a", 0.6879, 0, 0.8722], ["Rh", "1a", 0.9347, 0, 0.3737], ["Rh", "1b", 0.063, 0.5, 0.1281], ["Rh", "1b", 0.3159, 0.5, 0.6241], ["Rh", "1b", 0.566, 0.5, 0.1277], ["Rh", "1b", 0.8088, 0.5, 0.6217], ["Bi", "1a", 0.1257, 0, 0.251], ["Bi", "1a", 0.3782, 0, 0.7493], ["Bi", "1a", 0.6263, 0, 0.2507], ["Bi", "1a", 0.8702, 0, 0.7455], ["Bi", "1b", 0.2518, 0.5, 0.0031], ["Bi", "1b", 0.502, 0.5, 0.4968], ["Bi", "1b", 0.7503, 0.5, 0.999], ["Bi", "1b", 0.9963, 0.5, 0.4975]], "relaxed_in": "r²SCAN", "starting_structure": "a calculated one from the Open Quantum Materials Database"}, "values": {"bulk_modulus_GPa": 137, "shear_modulus_GPa": 50.4, "young_modulus_GPa": 135, "poisson_ratio": 0.34, "elastically_stable": true, "elastic_constants_GPa": {"C11": 205, "C12": 104, "C13": 103, "C22": 206, "C23": 102, "C33": 208, "C44": 48.1, "C55": 48.9, "C66": 52.2, "C15": 0.3, "C25": -0.2, "C35": -0.1, "C46": -0.3}, "density_g_per_cm3": 11.2, "hydrostatic_bulk_modulus_GPa": 137, "bulk_modulus_bounds_GPa": [137, 137], "shear_modulus_bounds_GPa": [50.4, 50.4], "universal_anisotropy_index": 0.01, "bulk_over_shear_modulus": 2.73, "young_moduli_along_x_y_z_GPa": [135, 137, 140], "linear_compressibilities_along_x_y_z_per_TPa": [2.43, 2.43, 2.42], "longitudinal_sound_speed_km_per_s": 4.27, "transverse_sound_speed_km_per_s": 2.12, "mean_sound_speed_km_per_s": 2.38, "debye_temperature_K": 257, "minimum_lattice_thermal_conductivity_W_per_m_K": 0.62}, "ground_state": {"method": "r²SCAN", "program": "dft", "energy_above_hull_meV_per_atom": 6, "magnetic_order": "none"}, "notes_on_the_results": {"notes": ["The remaining notes are on the crystal's structure and ground state.", "Spin–orbit coupling narrows the gap in r²SCAN little, if at all. In our tests on such compounds of Pb, Bi or Po, that gap was typically 20 to 30% narrower than HSE06's, which may itself be too wide."]}, "run_times": {"this_property": ["r²SCAN relaxation in a fixed cell for the elastic constants, 9 runs (24 atoms, 120 k-points): from 2.5 min (3 steps) to 7.2 min (4 steps) on 16 vCPUs (Intel Xeon), summing to 45 min."]}}